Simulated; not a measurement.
{"series": "Substitutional Al at the 30° Shockley partial in diamond-cubic elements", "what_changes": "the host", "about": "These values are gathered from the members' own records, and the series may have further members that aren't given here. A pair of members is compared in the methods that have both. The methods disagree on it if two put it in opposite orders, each by more than any stated margin, and it's otherwise too close to tell if one is within that margin. Signs are counted likewise. A percentage is null where the mean size is within the margin. Agreement between methods doesn't show that they're right.", "quantities": [{"quantity": "the binding energy at the best place found, with the Fermi level at mid-gap unless a note says otherwise, in eV (positive for attraction)", "methods_and_checks": ["Plane-wave PAW DFT, on periodic arrays of dislocations 1 to 4 nm apart. r²SCAN relaxed the structures, and the other methods are single points. This kind of calculation missed its small check against measurements. In Si, r²SCAN binds neutral O 44% and neutral B 90% more strongly than measured, and neutral Au 53% more weakly, though measurements average over sites. A weaker check of sites, mostly against images of nitride alloys, passed with 9 of 10: in eight cases in GaN, AlN and diamond (four from one experiment) r²SCAN puts the solute on the observed side of the core, as its size alone would, and in GaN it picks the dislocation that gathers more Al, but not the one that gathers more Mg. Binding energies in other hosts, and the charge levels, are unchecked."], "members": [{"member": "diamond", "note": "Its charge is −1 at the core and −1 in the perfect crystal.", "r²SCAN": 2.35, "HSE06": 2.38, "dielectric-dependent r²SCAN hybrid": 2.41}, {"member": "Si", "note": "Its charge is −1 at the core and −1 in the perfect crystal.", "r²SCAN": 0.34, "HSE06": 0.35, "dielectric-dependent r²SCAN hybrid": 0.35}, {"member": "Ge", "note": "Its charge is −1 at the core and −1 in the perfect crystal. Its record lists doubts.", "r²SCAN": 0.22, "HSE06": 0.24, "dielectric-dependent r²SCAN hybrid": 0.23}], "agreement": {"margin": 0.03, "all methods": {"on_each_member's_sign": {"agree": 3, "disagree": 0}, "on_each_pair's_order": {"agree": 3, "disagree": 0}}, "HSE06 against r²SCAN": {"on_each_member's_sign": {"agree": 3, "disagree": 0}, "on_each_pair's_order": {"agree": 3, "disagree": 0}, "mean_difference": 0.02, "mean_absolute_difference_as_percent_of_the_mean_size": 2.1, "mean_absolute_difference_in_changes_between_members_as_percent_of_their_mean_size": 0.9}, "dielectric-dependent r²SCAN hybrid against r²SCAN": {"on_each_member's_sign": {"agree": 3, "disagree": 0}, "on_each_pair's_order": {"agree": 3, "disagree": 0}, "mean_difference": 0.0267, "mean_absolute_difference_as_percent_of_the_mean_size": 2.7, "mean_absolute_difference_in_changes_between_members_as_percent_of_their_mean_size": 2.3}}}]}